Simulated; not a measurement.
{"formula": "Co4Ir", "space_group": "Imma", "property": "magnetocrystalline anisotropy and orbital moments", "method": {"name": "r²SCAN with spin–orbit coupling, in the projected form, by second variation, summed by tetrahedra, without the spins' canting", "program": "dft", "known_error": "On 20 ferromagnetic metals in our tests, given their measured structures and orders, it had the measured easy direction for 16 and the anisotropy constant within a factor of two for 10, but another order can reverse its sign. r²SCAN has no unique form for spins that can tilt. On 60 random magnets with small cells, in the DFT code but with smearing, older PAW data and coarser k-meshes, the spin–orbit part in its multicollinear form, which we trust less, differed from the projected form's by a median of 21%, and had the other sign for 6."}, "notes": ["The anisotropy field is 2K/M, the magnetic hardness is √(K/μ₀M²), and the bound on the energy product is for a coercivity as large as that field.", "With so heavy an element, second variation can be a third off a self-consistent result.", "The anisotropy is for 0 K, and includes the dipolar energy. We haven't tested the orbital moments against measurements.", "An element's sites are numbered as they come in the structure.", "The remaining notes are on the crystal's structure and ground state.", "Another structure of this formula, one from Alexandria in space group I4/m, lies 20 meV per atom below the crystal.", "r²SCAN puts the magnetic metals Cr, Fe and Co too low in energy beside many of their compounds, so one that has been made can seem unstable, most of all where that element is among its competing phases.", "The magnetic orders were compared without spin–orbit coupling, which is strong on Ir, and can change which is lowest.", "r²SCAN can give a metal moments that are too large, or that the real one lacks, and can choose the wrong order."], "values": {"anisotropy_constant_MJ_per_m3": 5.72, "anisotropy_energy_meV_per_magnetic_atom": 0.52, "easy_axis": "c", "hard_axis": "b", "direction_is_clear_of_the_k_point_error": true, "anisotropy_field_T": 8.6, "magnetic_hardness_parameter": 1.6, "bound_on_the_energy_product_kJ_per_m3": 561, "spin_magnetisation_T": 1.68, "orbital_moments_μB": {"spins along c": {"Co1": 0.096, "Co2": 0.093, "Co3": 0.088, "Ir": 0.114}, "spins along a": {"Co1": 0.094, "Co2": 0.093, "Co3": 0.084, "Ir": 0.111}}}, "structure": {"cell": {"a": 3.903, "b": 5.026, "c": 11.896}, "sites": [["Co", "4a", 0, 0, 0], ["Co", "4e", 0, 0.25, 0.3885], ["Co", "8h", 0, 0.0083, 0.2006], ["Ir", "4e", 0, 0.25, 0.6032]], "relaxed_in": "r²SCAN", "starting_structure": "a calculated one from the Alexandria database"}, "ground_state": {"method": "r²SCAN", "program": "dft", "energy_above_hull_meV_per_atom": 43, "magnetic_order": "ferromagnetic"}, "notes_on_the_results": {"notes": ["Spin–orbit coupling is added to the collinear state by second variation. In r²SCAN the spin moments within atomic spheres are Co1 2.08, Co2 2.03, Co3 2.02, Ir 0.76 μB. The magnetic atoms are taken to be those of Co1, Co2 and Co3.", "The easiest direction is c. Spins along a cost 0.52 meV per magnetic atom more, and along b, the hardest, 0.73. The barrier between the first two is K = 5.72 MJ/m³, to within about 0.28 from the k-points and how they are summed.", "In meV per magnetic atom, the energy along a less that along c is made of +0.52 from spin–orbit coupling in second variation with smearing, +0.00 from removing the smearing and +0.00 from the dipolar fields between the atoms (without a sample's shape). Half the change in each element's spin–orbit energy is Co +0.06, Ir +0.44. That splits what two elements cause together equally between them, and would add up to the first part if second order were exact.", "Orbital moments are means over a site's atoms, projected on orthogonalised (Löwdin) atomic orbitals, in second variation, and positive where parallel to the atom's spin.", "The dipolar part is summed over the spin density of the run without spin–orbit coupling. It leaves out each atom's field on itself, taking an atom to be all the points that lie nearest to it.", "In its projected form, r²SCAN sees the spin density only along the direction that is being tested, so a tilt of the spins away from that direction has no exchange field. Symmetry lets the spins cant when they lie along some of these directions. The projected form leaves out the energy of that canting, which can exceed the whole anisotropy, and reverse its sign.", "The finest k-mesh has 3,072 points. The directions' energies are summed on it by tetrahedra, which have no smearing but converge more slowly with the k-mesh. The density, the spin and orbital moments and the elements' shares have a Gaussian smearing of 0.1 eV. The PAW data and the cutoff, of 627 eV, are the defaults of the DFT code."]}, "run_times": {"this_property": ["r²SCAN single point (10 atoms, 384 k-points, spin-polarised): 36 s on 4 vCPUs (Intel Xeon).", "NumPy and SciPy, dipolar sum over the spin density: 4 s on 4 vCPUs (Intel Xeon).", "r²SCAN single point with force-theorem magnetic anisotropy, continued from the converged state, 2 runs (10 atoms, 384 k-points, spin-polarised): 99 s and 5.8 min (3,072-point k-mesh for the non-self-consistent bands) on 4 vCPUs (Intel Xeon).", "Together these used 33 vCPU-minutes."]}}